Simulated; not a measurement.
{"formula": "Pd3Ge", "space_group": "Cmcm", "property": "Bader charges", "method": {"name": "r²SCAN, with Bader's analysis of the density", "program": "our DFT code", "known_error": "In our tests on over 100 crystals, our DFT code's and VASP's mean charges of an element differed by 0.01 e in the median, and by about 0.3 e at most, in perchlorates, where our DFT code's match a calculation with all the electrons."}, "notes": ["A Bader charge is not an oxidation state: in a salt it's usually smaller, and in an alloy it also counts how the atoms share the space.", "Our own script averages the atoms' charges, and gives any maximum of the density on a bond between two like atoms of a non-metal or metalloid to those atoms.", "Electrons between the atoms, as in an electride, count as an atom's unless the density has a maximum there."], "caution": "The crystal's structure or ground state is in some doubt; see the notes after the results.", "structure": {"cell": {"a": 3.026, "b": 10.401, "c": 7.607}, "sites": [["Pd", "4c", 0, 0.0452, 0.25], ["Pd", "8f", 0, 0.3662, 0.0523], ["Ge", "4c", 0, 0.7386, 0.25]], "relaxed_in": "r²SCAN", "starting_structure": "a calculated one from the Alexandria database"}, "values": {"mean_charges_e": {"Pd": -0.19, "Ge": 0.56}, "mean_basin_volumes_Å3": {"Pd": 16.0, "Ge": 11.9}}, "ground_state": {"method": "r²SCAN", "program": "our DFT code", "energy_above_hull_meV_per_atom": 33, "magnetic_order": "none"}, "notes_on_the_results": {"notes": ["The remaining notes are on the crystal's structure and ground state.", "The crystal lies 33 meV per atom above another structure of this formula, one built by analogy with a form of Pd₃Si, in space group Pnma."]}, "run_times": {"this_property": ["Our DFT code, r²SCAN single point with Bader charges (8 atoms, 800 k-points): 37 s on 4 vCPUs (AMD EPYC)."]}}